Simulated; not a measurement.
{"material": "amorphous Fe₆₃B₁₄Co₁₃W₁₀", "nominal_atomic_percent": {"B": 14.0, "Co": 13.0, "Fe": 63.0, "W": 10.0}, "how_its_cells_were_made": "The learned potential PET-OMat-S 1.0 cooled 4 melts of about 100 atoms (starting temperature 3400 to 3900 K) at 94 to 110 K/ps, with its pressure corrected to DFT's, to 45% of their starting temperature, and then to 300 K in a few ps. VASP, in r²SCAN at one k-point, with collinear spin from a ferromagnetic start, then relaxed each glass's atoms and volume at 0 K. So fast a quench leaves more disorder than a real glass has, and the composition may really crystallise or unmix.", "cell": "Number 4 of 4. One cell's values scatter about the glass's.", "atoms_in_the_cell": {"B": 15, "Co": 13, "Fe": 64, "W": 10}, "structure": {"method": "A learned potential's quench, relaxed in r²SCAN by VASP.", "cubic_cell_side_angstrom": 10.474, "positions_angstrom": {"B": [[10.31, 7.76, 6.81], [10.1, 1.6, 2.05], [4.9, 5.47, 3.49], [4.69, 3.09, 7.88], [2.65, 10.01, 5.07], [1.91, 0.01, 8.44], [2.64, 9.71, 1.08], [2.12, 3.05, 9.53], [7.17, 1.53, 2.79], [8.19, 7.31, 9.88], [0.61, 2.44, 4.91], [5.65, 3.95, 6.73], [2.09, 3.46, 4.66], [8.06, 5.76, 3.01], [6.44, 2.07, 10.29]], "Co": [[6.58, 7.15, 8.71], [1.47, 7.65, 1.28], [8.22, 7.82, 7.12], [8.22, 5.45, 8.93], [1.25, 2.52, 2.99], [7.23, 5.4, 6.66], [9.15, 3.5, 7.59], [7.04, 0.18, 0.48], [9.62, 4.02, 2.21], [9.12, 3.55, 10.0], [5.67, 4.12, 4.78], [4.53, 4.55, 1.57], [3.73, 3.35, 3.4]], "Fe": [[3.34, 0.67, 2.69], [2.12, 6.8, 9.54], [8.16, 2.29, 1.18], [9.32, 9.5, 5.51], [5.35, 5.2, 8.54], [6.74, 8.26, 0.68], [7.0, 10.1, 7.11], [3.1, 5.39, 4.51], [5.34, 1.62, 6.39], [10.01, 6.33, 2.58], [6.69, 6.25, 4.49], [0.87, 10.38, 1.68], [1.66, 4.78, 2.43], [3.25, 9.11, 9.67], [2.96, 2.66, 1.28], [1.06, 8.67, 5.45], [1.45, 6.89, 3.9], [0.9, 9.37, 9.94], [0.17, 5.55, 0.47], [5.71, 8.01, 6.54], [4.98, 7.71, 3.8], [2.21, 0.99, 10.25], [6.03, 10.07, 2.63], [4.61, 6.69, 10.34], [0.41, 4.67, 4.6], [9.07, 2.28, 3.72], [4.7, 5.88, 6.21], [2.56, 4.81, 0.2], [8.21, 5.84, 0.88], [3.29, 7.92, 5.53], [4.84, 10.01, 4.82], [10.38, 8.64, 3.19], [0.62, 4.56, 8.9], [9.72, 0.65, 0.11], [4.53, 0.47, 0.38], [0.58, 2.9, 0.59], [7.36, 2.85, 5.85], [8.75, 10.43, 2.46], [5.39, 1.87, 4.01], [6.43, 4.32, 0.21], [8.11, 9.3, 9.17], [5.58, 0.98, 8.67], [1.36, 0.53, 6.54], [3.07, 1.83, 8.03], [3.63, 3.66, 6.14], [7.89, 7.88, 2.77], [5.52, 2.18, 1.67], [9.72, 5.56, 6.9], [3.07, 4.61, 8.32], [7.09, 8.65, 4.78], [1.72, 8.53, 7.71], [4.39, 2.96, 9.88], [8.54, 4.53, 4.71], [5.5, 9.09, 9.16], [2.98, 1.58, 5.1], [8.25, 1.21, 8.77], [0.4, 1.74, 8.74], [3.45, 6.54, 2.29], [2.56, 8.91, 3.19], [4.4, 8.65, 1.38], [10.08, 9.86, 7.84], [6.1, 6.29, 1.99], [3.89, 7.31, 7.99], [6.96, 3.87, 2.82]], "W": [[9.54, 1.53, 6.25], [7.4, 0.6, 4.78], [1.22, 3.31, 6.81], [9.29, 7.0, 4.88], [3.84, 9.97, 7.13], [1.66, 6.14, 6.74], [10.21, 7.18, 8.91], [9.43, 8.45, 0.83], [0.65, 0.36, 4.07], [6.86, 3.24, 8.42]]}}, "density": {"method": "The volume that VASP's r²SCAN gave after the learned potential's quench.", "known_error": "Against 31 measured amorphous metals it was 3% high on average, and its root-mean-square error in a change was 9%.", "g_per_cm3": 9.16}}